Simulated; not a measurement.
{"formula": "Fe5Al2SiB2", "space_group": "Pm", "property": "magnetic ground state among collinear orders", "method": {"name": "r²SCAN", "program": "dft", "known_error": "On metals of V to Ni other than oxides and halides in our tests, it told rightly whether a magnet has a net moment or is an antiferromagnet in 82 of 96, made strong magnets' net moments 14% too large on average, and gave moments to 13 of 22 that have no magnetic order. Its competing phases and elements may have used any of our builds. Put on one zero, their energies agreed within 0.13 meV per atom in nine of ten, but about one magnetic run in fifty ended in another state."}, "notes": ["The moments are spins alone, and a site's is that within a sphere whose radius is about 0.4 of its atom's shortest bond.", "A label such as Fe7 counts that element's sites, in the structure's order.", "Moments that are too large can reverse the polarisation's sign, as they do in iron.", "r²SCAN puts the magnetic metals Cr, Fe and Co too low in energy beside many of their compounds, so one that has been made can seem unstable, most of all where that element is among its competing phases.", "In our tests r²SCAN made most magnetic metals' net moments too large, a few by over half. A weak moment can be several times too large, and even a large one may not be real."], "caution": "Some of these results are doubtful; see the notes after them.", "values": {"magnetic_order": "ferrimagnetic", "kind_of_order_is_decided_in_this_method": false, "net_moment_μB_per_formula_unit": 0.43, "magnetisation_T": 0.049, "site_moments_μB": {"Fe7": 0.09, "Fe2": -0.27, "Fe6": -1.69, "Fe8": -0.03, "Fe9": -1.95, "Fe5": -0.05, "Fe1": 1.62, "Fe3": 1.39, "Fe4": 1.98, "Fe10": -0.18, "Si1": -0.04}, "spin_polarisation_at_fermi_level_percent": -11, "list_of_orders_from_another_structure_or_filling": [{"order": "spins opposed in all of the Fe–Fe pairs at 2.64 Å, half at 2.67 Å, all at 3.77 Å, all at 3.80 Å and half at 3.82 Å", "energy_meV_per_magnetic_atom": -34}, {"order": "spins opposed in all of the Fe–Fe pairs at 2.64 Å, half at 2.67 Å, half at 3.77 Å, all at 3.80 Å and half at 3.82 Å (1.4 μB on only 4/5 of the Fe)", "energy_meV_per_magnetic_atom": -33}, {"order": "spins opposed in 3/4 of the Fe–Fe pairs at 2.56 Å, 3/4 at 2.64 Å, 3/4 at 2.67 Å, 3/4 at 3.74 Å, 1/4 at 3.77 Å, 3/4 at 3.80 Å and 3/4 at 3.82 Å (0.2 to 1.5 μB on only 9/10 of the Fe)", "energy_meV_per_magnetic_atom": -23}, {"order": "spins opposed in 2/3 of the Fe–Fe pairs at 2.56 Å, all at 2.64 Å, 1/3 at 2.67 Å, 2/3 at 3.74 Å, 1/3 at 3.77 Å, all at 3.80 Å and 1/3 at 3.82 Å", "energy_meV_per_magnetic_atom": -23}, {"order": "spins opposed in all of the Fe–Fe pairs at 2.56 Å, half at 2.64 Å, half at 2.67 Å, all at 3.74 Å, half at 3.77 Å, half at 3.80 Å and half at 3.82 Å", "energy_meV_per_magnetic_atom": -15.7}, {"order": "parallel spins", "energy_meV_per_magnetic_atom": 0}]}, "structure": {"cell": {"a": 8.523, "b": 2.761, "c": 8.6, "beta": 90.19}, "sites": [["Fe", "1a", 0, 0, 0], ["Fe", "1a", 0.0465, 0, 0.2964], ["Fe", "1a", 0.1412, 0, 0.586], ["Fe", "1a", 0.2632, 0, 0.8593], ["Fe", "1a", 0.342, 0, 0.3558], ["Fe", "1a", 0.4989, 0, 0.0787], ["Fe", "1a", 0.5494, 0, 0.785], ["Fe", "1a", 0.6395, 0, 0.4933], ["Fe", "1a", 0.7633, 0, 0.2115], ["Fe", "1a", 0.8437, 0, 0.7185], ["Al", "1b", 0.235, 0.5, 0.1377], ["Al", "1b", 0.4058, 0.5, 0.5914], ["Al", "1b", 0.7387, 0.5, 0.9377], ["Al", "1b", 0.8885, 0.5, 0.4785], ["Si", "1b", 0.0449, 0.5, 0.7819], ["Si", "1b", 0.5485, 0.5, 0.2988], ["B", "1b", 0.1799, 0.5, 0.4147], ["B", "1b", 0.4357, 0.5, 0.915], ["B", "1b", 0.6777, 0.5, 0.6617], ["B", "1b", 0.9358, 0.5, 0.1617]], "relaxed_in": "r²SCAN", "starting_structure": "a calculated one from the Alexandria database"}, "ground_state": {"method": "r²SCAN", "program": "dft", "energy_above_hull_meV_per_atom": 85}, "notes_on_the_results": {"notes": ["By their coarse meshes of k-points, the list's energies can be several meV off.", "The runs in the list of orders had another structure, spin state or filling of the orbitals than the ground state, so their energies don't measure the coupling of its spins.", "The polarisation is averaged over about 0.1 eV, and is negative since it favours the minority spin.", "The crystal's relaxation began in space group P4/mbm with 20 atoms in the primitive cell, and didn't keep that symmetry.", "The magnetic order is undecided, since the lowest states are too close to rank with confidence. One of them has a net moment of 1.5 μB per formula unit, and the values are for another. Spins are parallel out to 2.57 Å, and opposed in all of the Fe1–Fe9 pairs at 2.72 Å and in all of the Fe4–Fe6 pairs at 2.75 Å. That leaves out the Fe atoms with smaller moments.", "This is the lowest state found from 86 collinear starts. The list's distances and energies, per magnetic atom, are from rougher runs with fewer k-points, on the structure to which parallel spins first relaxed. The order that ends lowest has 2/3 at 2.56 Å, all at 2.64 Å, 2/5 at 2.67 Å, 2/3 at 3.74 Å, half at 3.77 Å, all at 3.80 Å and 2/5 at 3.82 Å opposed. With the two compared states relaxed and with the full k-points, this state lies 29 meV per magnetic atom below the state whose large Fe spins are parallel. The list leaves out further states, from −23 up. The atoms that count as magnetic here are half of the Fe.", "Parallel spins gain 118 meV per magnetic atom when they are relaxed from the opposed order's symmetrised structure and larger moments. That shifts atoms by up to 0.19 Å, and the gain includes any tilts or other moves that come with it. The comparison of the orders is with that state."]}}